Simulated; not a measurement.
{"formula": "Co2TiAl", "space_group": "Fm-3m", "property": "relaxed structure and ground state", "method": {"name": "r²SCAN", "program": "ABINIT 10.8.3", "in_general": "The crystal is relaxed with density functional theory in ABINIT, a plane-wave PAW code, using r²SCAN, a meta-GGA functional, with spin. DFT starts from a learned potential's guess (PET-MAD or PET-OMat) where that lies near the starting structure, and from the starting structure too where the guess goes far. A few collinear magnetic orders are tried wherever a moment survives, and the relaxation keeps the starting symmetry unless such an order lowers it. All this is at 0 K, for perfectly ordered crystals, without zero-point energy, spin–orbit coupling, a Hubbard U or long-range dispersion forces. ABINIT's PAW files are the JTH set, which was made with PBE.", "caveats": ["In our tests r²SCAN made most magnetic metals' net moments too large, a few by over half. A weak moment can be several times too large, and even a large one may not be real.", "r²SCAN puts the magnetic metals Cr, Fe and Co too low in energy beside many of their compounds, so one that has been made can seem unstable, most of all where that element is among its competing phases. In our tests, the formation energies of CoSb, Co₂P, Zr₂Co, HfCo₂, FeGe, FeSi and Cr₃Si lay about 0.1 to 0.2 eV per atom above measured ones, but those of Pt's alloys with Cr or Fe (CrPt₃, FePt, FePt₃ and Fe₃Pt) lay about as far below."]}, "notes": ["r²SCAN puts the magnetic metals Cr, Fe and Co too low in energy beside many of their compounds, so one that has been made can seem unstable, most of all where that element is among its competing phases. In our tests, the formation energies of CoSb, Co₂P, Zr₂Co, HfCo₂, FeGe, FeSi and Cr₃Si lay about 0.1 to 0.2 eV per atom above measured ones, but those of Pt's alloys with Cr or Fe (CrPt₃, FePt, FePt₃ and Fe₃Pt) lay about as far below.", "In our tests r²SCAN made most magnetic metals' net moments too large, a few by over half. A weak moment can be several times too large, and even a large one may not be real."], "structure": {"cell": {"a": 5.83}, "sites": [["Co", "8c", 0.25, 0.25, 0.25], ["Ti", "4a", 0, 0, 0], ["Al", "4b", 0.5, 0.5, 0.5]], "relaxed_in": "r²SCAN", "starting_structure": "a calculated one from the Materials Project", "before_relaxation": {"space_group": "Fm-3m", "cell": {"a": 5.799}, "sites": [["Co", "8c", 0.25, 0.25, 0.25], ["Ti", "4a", 0, 0, 0], ["Al", "4b", 0.5, 0.5, 0.5]]}}, "values": {"volume_Å3_per_atom": 12.39, "density_g_per_cm3": 6.46, "formation_energy_eV_per_atom": -0.604, "band_gap_eV": 0.0, "magnetic_order": "antiferromagnetic", "net_spin_moment_μB_per_formula_unit": 0.0, "largest_atomic_spin_moment_μB": 1.12}, "notes_on_the_results": {"notes": ["Relaxed Co₂TiAl: space group Fm-3m, 4 atoms in the primitive cell, 12.39 Å³ per atom, 6.46 g/cm³", "Neighbours: Co has 4 Ti at 2.52 Å, 4 Al at 2.52 Å and 6 Co at 2.92 Å. Ti has 8 Co at 2.52 Å and 6 Al at 2.92 Å. Al has 8 Co at 2.52 Å and 6 Ti at 2.92 Å.", "Formation energy: −0.604 eV per atom, from ferromagnetic fcc Co (space group Fm-3m, lower in r²SCAN than its usual form), ω-Ti (space group P6/mmm, lower in r²SCAN than its usual form) and fcc Al (space group Fm-3m).", "Magnetism: antiferromagnetic, with no net moment. Spins are opposed in 1/3 of the Co–Co pairs at 2.92 Å and in 2/3 at 4.12 Å. The spins form alternating (100) layers, 2.9 Å apart. The moments within atomic spheres, whose radii are about 0.4 of each atom's shortest bond and so grow with it, are Co ±1.12 μB.", "This is the lowest state found from ten collinear starts. On the structure relaxed from parallel spins, rougher runs with fewer k-points give the states these energies in meV per Co, by the share of pairs that are opposed: this order (1/3 of Co–Co at 2.90 Å), −4.7; parallel (0.8 μB on Co and 0.3 μB on Ti), 0; no moments, +157. With each relaxed and with the full k-points, this state lies 26 meV per Co below parallel spins.", "This order strains the crystal by up to 2.3%, which is averaged out in the structure above.", "Band gap (r²SCAN): none, so it is a metal. Its electrons could fill whole bands, but these overlap the next by at least 1.97 eV. The density of states at the Fermi level, averaged over about 0.1 eV, is 0.24 per eV per atom."]}, "run_times": {"this_calculation": ["ABINIT, r²SCAN single point, 13 runs: from 43 s (4 atoms, 8×8×8 k-mesh, light settings) to 50 min (8 atoms, 256 k-points, spin-polarised, light settings) on 16 vCPUs, summing to 3.1 h.", "The learned potential PET-OMat, finite-difference Hessian to precondition DFT's relaxation, 4 runs: from 9 s (4 atoms) to 12 s (8 atoms) on 4 vCPUs, summing to 44 s.", "ABINIT, r²SCAN relaxation, 5 runs (spin-polarised): from 2.5 min (4 atoms, 432 k-points, 2 steps) to 19 min (8 atoms, 1,372 k-points, 2 steps) on 16 vCPUs, summing to 40 min.", "ABINIT, r²SCAN single point with band energies (8 atoms, 1,372 k-points, bands at 138 k-points, spin-polarised): 16 min on 16 vCPUs (Intel Xeon).", "Together these used 65 vCPU-hours."]}}